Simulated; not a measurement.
{"formula": "NdP3O9·3H2O", "space_group": "P-6", "property": "large polarons", "method": {"name": "r²SCAN, by Fröhlich's model and Feynman's solution of it, from the band masses, the Born charges and the vibrations at Γ", "program": "our DFT code", "known_error": "In our tests on six simple semiconductors and halides, the electrons' coupling lay within 20% of the value that follows from measurements in five (listed by Devreese, arXiv:cond-mat/0004497) and was half of it in CuCl (whose measured phonon we took from memory), and holes, edges of d or f bands and compounds of Pb, Bi or Po weren't tested; none of those tests used our PAW files with 4f in the core."}, "notes": ["With 4f held in the core, the band edges are those of the other electrons, and the real crystal may have a 4f level between them.", "Masses are in electron masses, at the polar phonons' energy from each band edge, and α is the Fröhlich coupling. The model leaves out short-range forces, which can trap a carrier whatever its α.", "The remaining notes are on the crystal's structure and ground state.", "Nd is calculated as trivalent, with its 4f electrons held in the core, so their moment and levels are left out. Its PAW file is pslibrary's, regenerated with an added f projector that was set by agreement with VASP.", "The gap in r²SCAN is usually too narrow, but the 4f levels that are left out, above all Pr's and Tb's, can really lie inside a wide gap, and make the real one narrower still."], "values": {"electron_frohlich_coupling": 2.77, "electron_polaron_binding_meV": 174, "electron_polaron_mass_m_e": 0.93, "hole_frohlich_coupling": null, "hole_polaron_binding_meV": null, "hole_polaron_mass_m_e": null, "mean_longitudinal_polar_phonon_meV": 61}, "structure": {"cell": {"a": 6.657, "c": 6.105}, "sites": [["Nd", "1a", 0, 0, 0], ["H", "6l", 0.0402, 0.4909, 0.1249], ["P", "3k", 0.3848, 0.2772, 0.5], ["O", "3j", 0.0324, 0.3977, 0], ["O", "3k", 0.4764, 0.0964, 0.5], ["O", "6l", 0.2653, 0.2595, 0.2894]], "relaxed_in": "r²SCAN", "starting_structure": "a calculated one from the Materials Project"}, "ground_state": {"method": "r²SCAN", "program": "our DFT code", "energy_above_hull_meV_per_atom": 32, "magnetic_order_without_4f_moments": "none"}, "notes_on_the_results": {"notes": ["ε∞ is 2.52 and ε₀ is 6.22, and 1/ε∞ − 1/ε₀, as a mean over directions, is 0.235. The longitudinal polar modes that screen most lie between 19 and 163 meV. One mean stands for them only roughly.", "Electrons, at Γ: the conductivity mass is 0.53, and α uses ⟨√m⟩² = 0.53. Summed over the polar modes, α is 2.77, and with a mean phonon of 61 meV the length √(ħ/2mω) is 10.9 Å. The polaron is bound by 174 meV, and its mass is 0.93.", "Holes, at L: the conductivity mass is 11, and α uses ⟨√m⟩² = 17. Summed over the polar modes, α is 15.56, and with a mean phonon of 61 meV the length √(ħ/2mω) is 1.9 Å. The polaron is bound by 1730 meV, and its mass is 14000. By direction and band, the masses run from about 7.7 to 61 or more, so one mass stands for them only roughly. The polaron's binding and mass are unsure, since so strongly coupled a carrier may well trap itself and hop, which a large polaron's model doesn't describe. None of these numbers for the holes counts as a value, since in r²SCAN another valley at M, or a flat stretch of the band, lies within 0.05 eV of their edge, and the model leaves that out."]}, "run_times": {"this_property": ["Our DFT code, r²SCAN DFPT Γ-point phonons, permittivity and Born charges with their ground state (22 atoms, 4×4×4 k-mesh): 5.2 min on 16 vCPUs (AMD EPYC).", "Our DFT code, r²SCAN single point with band energies, 2 runs (22 atoms, 4×4×4 k-mesh): 11 s (bands at 49 k-points) and 15 s (bands at 91 k-points) on 16 vCPUs.", "Our DFT code, r²SCAN single point with band energies, 3 runs (22 atoms, 4×4×4 k-mesh): from 11 s (bands at 14 k-points) to 15 s (bands at 21 k-points) on 4 vCPUs (AMD EPYC), summing to 39 s.", "Together these used 92 vCPU-minutes."]}}